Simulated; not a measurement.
{"formula": "Ag5Au4In", "space_group": "C2/m", "property": "electric field gradients and quadrupole couplings", "method": {"name": "r²SCAN", "program": "dft", "known_error": "These runs use's own PAW data, which differ from the ground state's."}, "notes": ["The gradients are for atoms at rest. Vzz is the tensor's principal value of largest size. A coupling is the size of eQVzz/h, for the isotope's tabulated quadrupole moment Q (Stone, IAEA, INDC(NDS)-0833, 2021). A site's number counts its element's sites in the structure's order.", "Spin–orbit coupling is left out, which can move the gradients at and beside Au and In. In our tests it moved some heavy elements' by next to nothing, and Bi's in Bi₂Se₃ by over half."], "caution": "Some of these results are doubtful; see the notes after them.", "values": {"sites": {"Ag1": {"Vzz_1e21_V_per_m2": 3.58, "asymmetry": 0.61}, "Ag2": {"Vzz_1e21_V_per_m2": -1.3, "asymmetry": 0.91}, "Ag3": {"Vzz_1e21_V_per_m2": -2.56, "asymmetry": 0.48}, "Au1": {"Vzz_1e21_V_per_m2": 3.51, "asymmetry": 0.51, "Vzz_axis": "at 30° to its shortest bond (to Ag)", "isotope": "197Au", "quadrupole_coupling_size_MHz": 46.5, "highest_NQR_line_MHz": 24.2}, "Au2": {"Vzz_1e21_V_per_m2": -4.84, "asymmetry": 0.62, "Vzz_axis": "at 44° to its shortest bond (to Ag)", "isotope": "197Au", "quadrupole_coupling_size_MHz": 64.0, "highest_NQR_line_MHz": 34.0}, "In": {"Vzz_1e21_V_per_m2": -1.93, "asymmetry": 0.13, "isotope": "115In", "quadrupole_coupling_size_MHz": 36.0, "highest_NQR_line_MHz": 5.99}}}, "structure": {"cell": {"a": 14.989, "b": 4.163, "c": 5.862, "beta": 103.67}, "sites": [["Ag", "2a", 0, 0, 0], ["Ag", "4i", 0.202, 0, 0.0974], ["Ag", "4i", 0.3973, 0, 0.7108], ["Au", "4i", 0.1992, 0, 0.5943], ["Au", "4i", 0.4013, 0, 0.2035], ["In", "2c", 0, 0, 0.5]], "relaxed_in": "r²SCAN", "starting_structure": "a calculated one from the Alexandria database"}, "ground_state": {"method": "r²SCAN", "program": "dft", "energy_above_hull_meV_per_atom": 13, "magnetic_order": "none"}, "notes_on_the_results": {"notes": ["At Au1, a coarser mesh of k-points changes the gradient by 9%.", "At Au2, a coarser mesh of k-points changes the gradient by 6%.", "By Löwdin's projections in the DFT code, Au1's d orbitals hold 9.78 electrons, and dxy + dx²−y² − (dxz + dyz)/2 − dz² is +0.01, with z along the axis of Vzz; Au2's d orbitals hold 9.76 electrons, and dxy + dx²−y² − (dxz + dyz)/2 − dz² is −0.03, with z along the axis of Vzz. These counts move charge from anions to cations, so they compare only between sites with like neighbours, and to about 0.03 electron. A positive imbalance makes Vzz more positive, but uneven p orbitals, which aren't counted, often outweigh it.", "The gradient at Au1 and Au2 is less sure than the known error says. Those of linear gold(I) were 11 to 38% too small, and those of square-planar gold(III) up to 1.9 mm/s off, most of all where the measured one is near zero.", "At Ag1, Ag2, Ag3 and In, a coarser mesh of k-points may change the gradient by up to a quarter, or by 0.04 × 10²¹ V/m² where it is small.", "Where the asymmetry is near 1, Vzz's sign and axis say little."]}, "run_times": {"this_property": ["r²SCAN single point with electric field gradients (10 atoms, 2,520 k-points): 48 s on 16 vCPUs (Intel Xeon).", "r²SCAN single point with electric field gradients on a coarser k-mesh as a check (10 atoms, 1,188 k-points): 61 s on 16 vCPUs (Intel Xeon).", "r²SCAN single point (10 atoms, 576 k-points): 23 s on 16 vCPUs (AMD EPYC).", "Together these used 35 vCPU-minutes."]}}